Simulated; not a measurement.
{"material": "Cu(111) on KCl(110) (rock salt structure)", "family": "metal films on oxides and halides", "design": {"metal": "Cu(111)", "substrate": "KCl(110)"}, "interface": "Cu(111) on KCl(110) (rock salt structure)", "metal_structure": "fcc", "model": "A clean film on a clean face, at 0 K. It is strained to a common cell with at least six of its atoms to a layer, and never to a smaller one or a multiple of that, even where the two lattices match, so it usually meets the face at many different sites. The work of adhesion is the work to part them, or twice the metal's surface energy if that is less. The contact angle follows from it by the Young–Dupré equation.", "method": "r²SCAN+rVV10 with PAW at 450 eV, in the DFT code. The learned potential PET-MAD searched for the face's reconstruction and the film's placing, and DFT relaxed the lowest that it found, with the ceramic's lower half held and the film's outer layers rigid. There is no dipole correction. Each material's crystal and surface energy, and an insulator's band edges, were calculated once beforehand, and aren't among this design's timed runs.", "check_against_measurements": {"summary": "The work of adhesion was compared with published wetting, mostly read at second hand (Harding 1970, Ogino 1973, Li 1992, Gladkikh 2015, and others). Nearly all is of liquid drops, whose works were divided by 0.78, the median ratio of the liquids' measured tensions to the calculated surface energies. On 46 pairs, changes were 0.73 J/m² off, against 0.84 for predicting none, but changes of substrate alone were no better than predicting none, and Fe, Co and Ni on silica came out about 1 J/m² too low. So the least change is supported only for a change of metal. A single contact angle, fitted to all pairs, does better, at 0.60. Pairs that reacted in the laboratory were left out, though some are allowed here, such as Ti on MgO. The angle was not scored, and the height and the barrier are unchecked. Three pairs that were found later, on Y₂O₃ and BaTiO₃, were missed by 0.4 to 0.6 J/m², and leave those figures nearly as they are. Only 16 of the listed crystals were compared, so the rest are unchecked, as are films of Sb, Bi and compounds.", "properties": {"work of adhesion": {"bar": "missed, with an error in a change of 0.73 J/m² where at most 0.45 was allowed, and 73% of signs right where 80% were needed", "least_change_taken_as_resolved": "0.8 J/m²"}}, "failed": {"a work of adhesion's change between two substrates": "an error in a change of 0.68 J/m², against a bar of 0.45 and 0.60 for predicting no change"}}, "work_of_adhesion_J_per_m2": 0.46, "work_to_part_J_per_m2": 0.46, "work_to_part_before_sides_relax_J_per_m2": 0.51, "work_to_part_by_PET_MAD_J_per_m2": 0.26, "given_back_as_sides_relax_J_per_m2": {"film": 0.03, "ceramic": 0.02}, "contact_angle_degrees": 139, "metal_surface_energy_J_per_m2": 1.85, "ceramic_surface_energy_mean_of_both_faces_J_per_m2": 0.36, "first_layer_above_highest_ceramic_atom_angstrom": 2.69, "first_layer_to_nearest_ceramic_atom": {"Cu–K": {"least_angstrom": 3.04, "mean_angstrom": 3.72, "film_atoms": 10, "film_atoms_near_the_least": 3, "near_means_within_angstrom": 0.35}, "Cu–Cl": {"least_angstrom": 2.59, "mean_angstrom": 3.54, "film_atoms": 10, "film_atoms_near_the_least": 2, "near_means_within_angstrom": 0.35}}, "in_the_top_angstrom_of_a_cell_of_the_bare_face": "1 Cl and 1 K", "area_angstrom2": 55.0, "film_principal_strains": [0.011, -0.0095], "angle_as_laid_between_film_shortest_in_plane_bond_and_face_shortest_repeat_degrees": 29.5, "k_mesh": [6, 2, 1], "electron_barrier_with_HSE06_edges_eV": 2.7, "ceramic_HSE06_gap_on_its_mesh_eV": 6.6, "barrier_range_over_the_middle_atoms_eV": 0.52, "barrier_definition": "The bulk's HSE06 conduction edge, lined up on the electrostatic potential at the slab's middle atoms, less the slab's r²SCAN+rVV10 Fermi level. The range is the span of those atoms' line-ups. That span is between single sites of a thin, relaxed slab, and isn't the mean's error. In 173 test designs the innermost atoms alone moved the mean by at most about 0.25 eV.", "bulk_HSE06_and_r2SCAN_edges_seconds_on_16_CPUs": 6, "structure_relaxed_by_PET_MAD": {"cell_angstrom": [[4.409, 0.0, 0.0], [0.0, 12.47, 0.0], [0.0, 0.0, 26.566]], "elements": ["K", "K", "Cl", "Cl", "K", "K", "Cl", "Cl", "K", "K", "Cl", "Cl", "K", "K", "Cl", "Cl", "Cu", "Cu", "Cu", "Cu", "Cu", "Cu", "Cu", "Cu", "Cu", "Cu", "Cu", "Cu", "Cu", "Cu", "Cu", "Cu", "Cu", "Cu", "Cu", "Cu", "Cu", "Cu", "Cu", "Cu", "Cu", "Cu", "Cu", "Cu", "Cu", "Cu", "Cu", "Cu", "Cu", "Cu", "Cu", "Cu", "Cu", "Cu", "Cu", "Cu"], "positions_angstrom": [[2.203, 3.114, 5.544], [2.203, 9.35, 5.544], [2.207, 12.466, 5.5], [2.207, 6.231, 5.5], [0.0, 0.0, 7.645], [0.0, 6.235, 7.645], [0.0, 3.118, 7.645], [0.0, 9.353, 7.645], [2.218, 3.095, 9.964], [2.217, 9.351, 9.956], [2.203, -0.011, 9.85], [2.206, 6.222, 9.878], [-0.002, -0.027, 11.943], [0.003, 6.218, 11.976], [4.433, 3.027, 12.24], [4.433, 9.387, 12.212], [6.723, 6.106, 14.934], [4.52, 4.875, 14.976], [6.718, 8.582, 14.933], [4.522, 7.34, 14.991], [6.721, 11.108, 14.92], [4.51, 9.836, 14.724], [6.72, 13.572, 14.922], [4.527, 12.341, 15.006], [6.717, 16.095, 14.933], [4.509, 14.849, 14.746], [3.752, 6.102, 16.996], [5.966, 4.851, 16.982], [3.751, 8.619, 16.952], [5.968, 7.356, 16.988], [3.751, 11.071, 16.954], [5.922, 9.847, 16.914], [3.754, 13.604, 16.956], [5.975, 12.337, 16.993], [3.752, 16.06, 16.95], [5.927, 14.829, 16.92], [5.2, 6.102, 19.01], [2.996, 4.855, 19.01], [5.2, 8.596, 19.01], [2.996, 7.349, 19.01], [5.2, 11.09, 19.01], [2.996, 9.843, 19.01], [5.2, 13.584, 19.01], [2.996, 12.337, 19.01], [5.2, 16.078, 19.01], [2.996, 14.831, 19.01], [6.67, 6.102, 21.066], [4.466, 4.855, 21.066], [6.67, 8.596, 21.066], [4.466, 7.349, 21.066], [6.67, 11.09, 21.066], [4.466, 9.843, 21.066], [6.67, 13.584, 21.066], [4.466, 12.337, 21.066], [6.67, 16.078, 21.066], [4.466, 14.831, 21.066]]}, "structure_relaxed_by_DFT": {"cell_angstrom": [[4.409, 0.0, 0.0], [0.0, 12.47, 0.0], [0.0, 0.0, 26.566]], "elements": ["K", "K", "Cl", "Cl", "K", "K", "Cl", "Cl", "K", "K", "Cl", "Cl", "K", "K", "Cl", "Cl", "Cu", "Cu", "Cu", "Cu", "Cu", "Cu", "Cu", "Cu", "Cu", "Cu", "Cu", "Cu", "Cu", "Cu", "Cu", "Cu", "Cu", "Cu", "Cu", "Cu", "Cu", "Cu", "Cu", "Cu", "Cu", "Cu", "Cu", "Cu", "Cu", "Cu", "Cu", "Cu", "Cu", "Cu", "Cu", "Cu", "Cu", "Cu", "Cu", "Cu"], "positions_angstrom": [[2.203, 3.114, 5.544], [2.203, 9.35, 5.544], [2.207, 12.466, 5.5], [2.207, 6.231, 5.5], [0.0, 0.0, 7.645], [0.0, 6.235, 7.645], [0.0, 3.118, 7.645], [0.0, 9.353, 7.645], [2.208, 3.097, 9.962], [2.209, 9.345, 9.958], [2.202, -0.014, 9.869], [2.204, 6.222, 9.886], [-0.005, -0.025, 11.956], [-0.002, 6.21, 11.976], [4.416, 3.042, 12.221], [4.418, 9.374, 12.216], [6.707, 6.106, 14.94], [4.502, 4.872, 14.957], [6.696, 8.581, 14.919], [4.503, 7.337, 14.972], [6.701, 11.108, 14.923], [4.489, 9.839, 14.76], [6.701, 13.574, 14.924], [4.508, 12.342, 14.992], [6.695, 16.095, 14.918], [4.49, 14.841, 14.78], [3.745, 6.102, 16.979], [5.951, 4.85, 16.963], [3.742, 8.615, 16.93], [5.954, 7.358, 16.969], [3.745, 11.072, 16.939], [5.925, 9.845, 16.909], [3.745, 13.606, 16.943], [5.96, 12.338, 16.978], [3.741, 16.067, 16.93], [5.927, 14.834, 16.914], [5.214, 6.104, 18.992], [3.009, 4.857, 18.992], [5.214, 8.598, 18.992], [3.009, 7.351, 18.992], [5.214, 11.092, 18.992], [3.009, 9.845, 18.992], [5.214, 13.586, 18.992], [3.009, 12.339, 18.992], [5.214, 16.08, 18.992], [3.009, 14.833, 18.992], [6.683, 6.104, 21.048], [4.479, 4.857, 21.048], [6.683, 8.598, 21.048], [4.479, 7.351, 21.048], [6.683, 11.092, 21.048], [4.479, 9.845, 21.048], [6.683, 13.586, 21.048], [4.479, 12.339, 21.048], [6.683, 16.08, 21.048], [4.479, 14.833, 21.048]]}, "run_times": ["search of a film's placings with PET-MAD (56 atoms): 31 s on 16 vCPUs (AMD EPYC).", "r²SCAN+rVV10 relaxation of a slab, 5 runs (16 to 56 atoms): 16 to 104 s each on 16 vCPUs (AMD EPYC, Intel Xeon).", "r²SCAN+rVV10 levels of a slab (56 atoms): 52 s on 16 vCPUs (AMD EPYC)."]}